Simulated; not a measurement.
{"formula": "BaInIrO6", "space_group": "P312", "property": "a calculation that gave no result", "of": {"calculation": "magnetocrystalline anisotropy", "settings": {"functional": "r2SCAN", "self-consistent": false}}, "method": {"name": "magnetocrystalline anisotropy, for the crystal as relaxed in r²SCAN", "program": "dft"}, "notes": ["The remaining notes are on the crystal's structure and ground state.", "Without a U, r²SCAN can turn an insulating oxide or halide with moments into a metal.", "The magnetic orders were compared without spin–orbit coupling, which is strong on Ir, and can change which is lowest.", "r²SCAN can give a metal moments that are too large, or that the real one lacks, and can choose the wrong order."], "caution": "The crystal's structure or ground state is in some doubt; see the notes after the results.", "structure": {"cell": {"a": 5.464, "c": 5.582}, "sites": [["Ba", "1a", 0, 0, 0], ["In", "1d", "1/3", "2/3", 0.5], ["Ir", "1f", "2/3", "1/3", 0.5], ["O", "6l", 0.4004, 0.0349, 0.6965]], "relaxed_in": "r²SCAN", "starting_structure": "a calculated one from the Alexandria database"}, "ground_state": {"method": "r²SCAN", "program": "dft", "energy_above_hull_meV_per_atom": 123, "magnetic_order": "antiferromagnetic"}, "notes_on_the_results": {"notes": ["The anisotropy is not settled, since the spins' response to spin–orbit coupling could not be solved.", "The remaining notes are on the crystal's structure and ground state.", "In its magnetic order, a distortion strains the crystal by up to 0.5% and shifts atoms by up to 0.03 Å, which is averaged out in the structure that is given.", "Spin–orbit coupling takes the ground state's density of states at the Fermi level from 0.62 to 0.40 per eV per atom. So large a change may come from a sharp peak, and is then unreliable."]}, "run_times": {"this_calculation": ["r²SCAN single point with force-theorem magnetic anisotropy, stopped by an error (18 atoms, 147 k-points, spin-polarised): 1.9 min on 16 vCPUs (AMD EPYC)."]}}